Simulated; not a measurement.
{"formula": "P11H3", "space_group": "Cm", "property": "electric field gradients and quadrupole couplings", "method": {"name": "r²SCAN+rVV10", "program": "dft", "known_error": "In our tests on 74 crystals, 83 quadrupole couplings of various elements lay typically 10% from the measured ones, and within 25% four times in five, though small ones can be far off."}, "notes": ["The gradients are for atoms at rest. Vzz is the tensor's principal value of largest size. A coupling is the size of eQVzz/h, for the isotope's tabulated quadrupole moment Q (Stone, IAEA, INDC(NDS)-0833, 2021). A site's number counts its element's sites in the structure's order.", "Our tests had no ²H.", "The remaining notes are on the crystal's structure and ground state.", "The gap in r²SCAN+rVV10 is typically 20 to 30% too narrow, by our tests."], "structure": {"cell": {"a": 12.483, "b": 7.332, "c": 6.699, "beta": 119.3}, "sites": [["P", "2a", 0, 0, 0], ["P", "2a", 0.3087, 0, 0.9541], ["P", "2a", 0.6157, 0, 0.5569], ["P", "4b", 0.0386, 0.2564, 0.6341], ["P", "4b", 0.0916, 0.2604, 0.006], ["P", "4b", 0.2914, 0.238, 0.1355], ["P", "4b", 0.3463, 0.1556, 0.4888], ["H", "2a", 0.0368, 0, 0.2375], ["H", "2a", 0.4393, 0, 0.0796], ["H", "2a", 0.7366, 0, 0.7492]], "relaxed_in": "r²SCAN+rVV10", "starting_structure": "a calculated one from the Open Quantum Materials Database"}, "values": {"sites": {"P1": {"Vzz_1e21_V_per_m2": -8.52, "asymmetry": 0.29}, "P2": {"Vzz_1e21_V_per_m2": -9.63, "asymmetry": 0.39}, "P3": {"Vzz_1e21_V_per_m2": -10.2, "asymmetry": 0.58}, "P4": {"Vzz_1e21_V_per_m2": -8.96, "asymmetry": 0.02}, "P5": {"Vzz_1e21_V_per_m2": -8.26, "asymmetry": 0.08}, "P6": {"Vzz_1e21_V_per_m2": -8.92, "asymmetry": 0.28}, "P7": {"Vzz_1e21_V_per_m2": -10.5, "asymmetry": 0.36}, "H1": {"Vzz_1e21_V_per_m2": 1.62, "asymmetry": 0.09, "Vzz_axis": "towards a neighbouring P", "isotope": "2H", "quadrupole_coupling_size_MHz": 0.112, "highest_NQR_line_MHz": 0.087}, "H2": {"Vzz_1e21_V_per_m2": 1.58, "asymmetry": 0.07, "Vzz_axis": "towards a neighbouring P", "isotope": "2H", "quadrupole_coupling_size_MHz": 0.109, "highest_NQR_line_MHz": 0.084}, "H3": {"Vzz_1e21_V_per_m2": 1.58, "asymmetry": 0.09, "Vzz_axis": "towards a neighbouring P", "isotope": "2H", "quadrupole_coupling_size_MHz": 0.109, "highest_NQR_line_MHz": 0.084}}}, "ground_state": {"method": "r²SCAN+rVV10", "program": "dft", "energy_above_hull_meV_per_atom": 35, "magnetic_order": "none"}, "run_times": {"this_property": ["r²SCAN+rVV10 single point with electric field gradients (14 atoms, 150 k-points): 13 s on 16 vCPUs (Intel Xeon)."]}}